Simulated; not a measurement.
{"formula": "Y3S4", "space_group": "Cmmm", "property": "Bader charges", "method": {"name": "r²SCAN, with Bader's analysis of the density", "program": "our DFT code", "known_error": "In our tests on over 100 crystals, our DFT code's and VASP's mean charges of an element differed by 0.01 e in the median, and by about 0.3 e at most, in perchlorates, where our DFT code's match a calculation with all the electrons."}, "notes": ["Sites are numbered by element in the order of the structure's list, and are given only where an element's atoms differ by 0.05 e or more.", "A Bader charge is not an oxidation state: in a salt it's usually smaller, and in an alloy it also counts how the atoms share the space.", "Our own script averages the atoms' charges, and gives any maximum of the density on a bond between two like atoms of a non-metal or metalloid to those atoms.", "Electrons between the atoms, as in an electride, count as an atom's unless the density has a maximum there."], "caution": "The crystal's structure or ground state is in some doubt; see the notes after the results.", "structure": {"cell": {"a": 7.84, "b": 10.912, "c": 3.934}, "sites": [["Y", "2a", 0, 0, 0], ["Y", "4f", 0.25, 0.25, 0.5], ["S", "4h", 0.241, 0, 0.5], ["S", "4i", 0, 0.2521, 0]], "relaxed_in": "r²SCAN", "starting_structure": "a calculated one from the Alexandria database"}, "values": {"mean_charges_e": {"Y": 1.93, "S": -1.44}, "charges_of_unlike_sites_e": {"S1": -1.39, "S2": -1.5}, "mean_basin_volumes_Å3": {"Y": 14.7, "S": 30.9}}, "ground_state": {"method": "r²SCAN", "program": "our DFT code", "energy_above_hull_meV_per_atom": 10, "magnetic_order": "none"}, "notes_on_the_results": {"notes": ["The remaining notes are on the crystal's structure and ground state.", "Another structure of this formula, one built by analogy with a form of Y₃Se₂S₂, in space group C2/m, lies 10 meV per atom below the crystal."]}, "run_times": {"this_property": ["Our DFT code, r²SCAN single point with Bader charges (7 atoms, 540 k-points): 16 s on 4 vCPUs (AMD EPYC)."]}}